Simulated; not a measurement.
{"formula": "KNa2RuCl6", "space_group": "R3", "property": "band gap", "method": {"name": "HSE06, without phonons or spin–orbit coupling", "program": "dft", "known_error": "In our one test on a magnet of a 4d or 5d metal HSE06's gap was about 2 eV wider than the measured one, and in 44 magnetic insulators of 3d metals it missed by 0.7 eV on average."}, "notes": ["Whether the gap is direct is judged in the zone of the magnetic cell, which is twice as large as the crystal's primitive cell and folds its bands.", "An atomic sphere holds only a third to three quarters of a 4d or 5d ion's spin.", "The remaining notes are on the crystal's structure and ground state.", "r²SCAN+rVV10 can choose the wrong magnetic order, or give one to a crystal that really has none."], "caution": "The crystal's structure or ground state is in some doubt; see the notes after the results.", "structure": {"cell": {"a": 6.826, "c": 18.563}, "sites": [["K", "3a", 0, 0, 0], ["Na", "3a", 0, 0, 0.1906], ["Na", "3a", 0, 0, 0.7085], ["Ru", "3a", 0, 0, 0.5152], ["Cl", "9b", 0.0465, 0.3745, 0.1088], ["Cl", "9b", 0.0709, 0.6922, 0.2591]], "relaxed_in": "r²SCAN+rVV10", "starting_structure": "a calculated one from the Alexandria database"}, "values": {"band_gap_eV": 2.19, "gap_type": "direct", "least_direct_gap_eV": 2.19, "sizes_of_the_largest_moments_within_atomic_spheres_μB": {"Ru": 0.77}}, "ground_state": {"method": "r²SCAN+rVV10", "program": "dft", "energy_above_hull_meV_per_atom": 66, "band_gap_eV": 0.67, "magnetic_order": "antiferromagnetic", "kind_of_order_is_decided_in_this_method": false}, "notes_on_the_results": {"notes": ["The remaining notes are on the crystal's structure and ground state.", "The magnetic order is undecided, since the lowest states are too close to rank with confidence.", "The gap depends on the order: in r²SCAN+rVV10 and on the same k-points, another state, with a net moment of 1.0 μB per formula unit, has a gap that is 0.11 eV narrower.", "In its magnetic order, a distortion strains the crystal by up to 0.8% and shifts atoms by up to 0.03 Å, which is averaged out in the structure that is given.", "The ground state leaves out spin–orbit coupling, which is strong on Ru, and can change or remove the moments, and with them the order and any gap."]}, "run_times": {"this_property": ["HSE06 single point with band energies (20 atoms, 18 k-points, bands at 6 k-points, spin-polarised): 2.0 min on 16 vCPUs (Intel Xeon)."]}}